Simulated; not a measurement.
{"formula": "AuAlSe2", "space_group": "Ibam", "property": "one free layer's structure and bands, and the energy to peel it off the crystal", "method": {"name": "r²SCAN+rVV10, with HSE06 for the gap that is marked so", "program": "dft", "known_error": "In our tests its exfoliation energies lay within the wide scatter of measurements for three crystals and 35% under the one measurement for a fourth, the gaps of 11 monolayers were on average a fifth narrower than tunnelling spectra give on a substrate (which itself narrows them), and the ionisation energies of three dichalcogenides were within 0.15 eV of the usual values on a substrate, so that with the narrow gaps their affinities came out 0.4 to 0.6 eV too large, while wide-gap BN's ionisation energy was 1.5 eV too small. Those tests were all without HSE06."}, "notes": ["Energies are for each Å² that the layer has in the crystal.", "The layer's other figures leave out spin–orbit coupling.", "The layer was relaxed with about 14 Å of vacuum between its images, keeping its symmetry, and wasn't tested for distortions or unstable vibrations. Its cell is converged to about 0.3% by its stress, with any steps made between relaxations in fixed cells.", "The space group and the ground state are the bulk crystal's, as are the sizes of the errors in the later notes, though their warnings about the method hold for the layer too.", "The remaining notes are on the crystal's structure and ground state.", "The gap in r²SCAN+rVV10 is typically 20 to 30% too narrow, by our tests.", "With spin–orbit coupling a gap in r²SCAN+rVV10 is usually too narrow, so it needn't be nearer the real one than the gap without."], "caution": "Some of these results are doubtful; see the notes after them.", "values": {"exfoliation_energy_meV_per_Å2": 20.8, "exfoliation_energy_meV_per_atom": 106, "layer_band_gap_eV": 2.35, "layer_gap_is_direct": null, "layer_least_direct_gap_eV": 2.45, "layer_least_direct_gap_at": "Γ", "layer_band_gap_hse06_eV": 2.86, "layer_band_gap_with_spin_orbit_eV": 2.22, "layer_ionisation_energy_eV": 5.23, "layer_electron_affinity_eV": 2.88, "layer_magnetic_order": "none", "layer_thickness_between_outermost_nuclei_Å": 2.83, "layer_strain_when_freed_percent": {"least": -2.5, "greatest": -1.0}, "layer_spacing_in_the_crystal_Å": 4.7, "shortest_contact_between_layers_Å": 3.57}, "structure": {"free_layer": {"layer_group_in_its_standard_setting": "pmaa", "cell": {"a": 6.126, "b": 6.433, "gamma": 90.0}, "columns": ["element", "x", "y", "height_Å"], "atoms": [["Au", 0.0, 0.0, 0.0], ["Au", 0.5, 0.0, 0.0], ["Al", 0.25, 0.5, 0.0], ["Al", 0.75, 0.5, 0.0], ["Se", 0.0, 0.6905, -1.413], ["Se", 0.5, 0.3095, -1.413], ["Se", 0.0, 0.3095, 1.413], ["Se", 0.5, 0.6905, 1.413]], "relaxed_in": "r²SCAN+rVV10"}, "bulk_crystal": {"cell": {"a": 6.598, "b": 9.407, "c": 6.189}, "sites": [["Au", "4c", 0, 0, 0], ["Al", "4b", 0.5, 0, 0.25], ["Se", "8j", 0.1911, 0.3551, 0]], "relaxed_in": "r²SCAN+rVV10", "starting_structure": "a guess, made by putting other elements into another crystal's structure, and relaxing or resizing it with learned potentials"}}, "ground_state": {"method": "r²SCAN+rVV10", "program": "dft", "energy_above_hull_meV_per_atom": 1, "magnetic_order": "none"}, "notes_on_the_results": {"notes": ["The layer's gap comes out indirect, with its valence top at Γ and its conduction bottom at a point 0.4 of the way from Γ to S, but by under 0.1 eV, too little for the method to settle.", "In HSE06, by the DFT code, at the same positions and without spin–orbit coupling, the layer's gap is 2.86 eV, direct or nearly so. The crystal's gap in HSE06 is 2.03 eV.", "In the DFT code's r²SCAN+rVV10, the layer's gap is 2.22 eV with spin–orbit coupling and 2.35 eV without.", "The shortest contact between the crystal's layers is Au–Se, which may be partly a chemical bond, unlike those in the van der Waals crystals of our tests.", "The remaining notes are on the crystal's structure and ground state.", "Only estimates put some other structures of this formula higher, so one may still be lower. They rest partly on a stored DFT result in the DFT code's r²SCAN+D4, shifted by a fit to the scale of the DFT code's r²SCAN+rVV10, and partly on a structure that a learned potential relaxed, and DFT didn't."]}, "run_times": {"this_property": ["r²SCAN+rVV10 single point, 10 runs (8 atoms): from 8 s to 17 s (both of those: 96 k-points) on 4 vCPUs (AMD EPYC), summing to 2.2 min.", "r²SCAN+rVV10 relaxation in a fixed cell, 5 runs (8 atoms, 16 k-points, cell with vacuum, 4 steps): 15 to 25 s each on 4 vCPUs (AMD EPYC), summing to 94 s.", "r²SCAN+rVV10 single point with band energies, 4 runs (8 atoms, 16 k-points, cell with vacuum): from 9 s (bands at 28 k-points) to 14 s (bands at 37 k-points) on 16 vCPUs (AMD EPYC), summing to 44 s.", "HSE06 single point with band energies (8 atoms, 18 k-points, bands at 2 k-points): 18 s on 32 vCPUs (AMD EPYC).", "HSE06 single point with band energies (8 atoms, 48 k-points, bands at 2 k-points): 20 s on 16 vCPUs (AMD EPYC).", "r²SCAN+rVV10+SOC single point with band energies, 2 runs (8 atoms, 12 k-points, cell with vacuum): 19 s (with a search for the band edges over many further k-points) and 27 s (bands at 12 k-points) on 16 vCPUs (AMD EPYC).", "Together these used 54 vCPU-minutes."]}}